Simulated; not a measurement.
{"formula": "LaTiO3", "space_group": "Pnma", "property": "Bader charges", "method": {"name": "r²SCAN+U (U = 1.4 eV on Ti), with Bader's analysis of the density", "program": "our DFT code", "known_error": "In our tests on over 100 crystals, our DFT code's and VASP's mean charges of an element differed by 0.01 e in the median, and by about 0.3 e at most, in perchlorates, where our DFT code's match a calculation with all the electrons."}, "notes": ["A Bader charge is not an oxidation state: in a salt it's usually smaller, and in an alloy it also counts how the atoms share the space.", "Our own script averages the atoms' charges, and gives any maximum of the density on a bond between two like atoms of a non-metal or metalloid to those atoms.", "The remaining notes are on the crystal's structure and ground state.", "r²SCAN+U can choose the wrong magnetic order, or give one to a crystal that really has none.", "A U can give moments to a compound with one d electron that really has none, as it does the metal SrVO₃, and VO₂, whose ions really pair."], "caution": "The crystal's structure or ground state is in some doubt; see the notes after the results.", "structure": {"cell": {"a": 5.639, "b": 7.962, "c": 5.62}, "sites": [["La", "4c", 0.052, 0.25, 0.492], ["Ti", "4a", 0, 0, 0], ["O", "4c", 0.4903, 0.25, 0.5851], ["O", "8d", 0.2001, 0.5425, 0.7094]], "relaxed_in": "r²SCAN+U (U = 1.4 eV on Ti)", "starting_structure": "a measured one from the Crystallography Open Database"}, "values": {"mean_charges_e": {"La": 2.12, "Ti": 2.04, "O": -1.39}, "mean_basin_volumes_Å3": {"La": 17.6, "Ti": 7.8, "O": 12.6}}, "ground_state": {"method": "r²SCAN+U", "program": "our DFT code", "energy_above_hull_meV_per_atom": 0, "magnetic_order": "antiferromagnetic"}, "notes_on_the_results": {"notes": ["The remaining notes are on the crystal's structure and ground state.", "The lowest calculated mixture of competing phases rests on the fitted energy of Ti, with which that metal's compounds are usually off by 0.1 eV for each of its atoms, and seldom by over 0.3. Alloys and other metal-rich compounds of Ti are left out in r²SCAN+U, and one of them might lower the mixture."]}, "run_times": {"this_property": ["Our DFT code, r²SCAN+U single point with Bader charges (20 atoms, 150 k-points, spin-polarised): 41 s on 16 vCPUs (Intel Xeon)."]}}